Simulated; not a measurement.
{"formula": "CsNiPO4·6H2O", "space_group": "F-43m", "property": "dielectric response", "method": {"name": "r²SCAN+U (U = 2.4 eV on Ni) finite displacements for the vibrations and the Born charges, by forces and Berry phases, and HSE06 perturbation theory for the electronic permittivity, at 0 K, in its magnetic order", "program": "dft", "known_error": "In our tests of this method on magnetic insulators in which HSE06 gave a value, most of them with a U, the electronic permittivity was typically 5% from the measured one (12 crystals, whose mean errors reached 10%), and the static one typically 7% (15, many measured at room temperature, whose mean errors reached 21%), but no tested crystal was molecular or hydrogen-bonded."}, "notes": ["Perturbation theory here doesn't take r²SCAN with spin, so the electronic permittivity is HSE06's, on the same structure.", "Harmonic stretches of bonds to H lie several per cent above the real ones.", "The indices and the reflectance, at normal incidence, hold well below the gap and above the vibrations, and the polarisability is by Clausius and Mossotti's relation.", "Tensors have x along a and y in the plane of a and b, and a Born tensor is that of the atom at its site's listed position, with a row for each direction of the field. An element's sites are numbered in the structure's order.", "The listed frequencies are harmonic, at Γ and transverse, with each degenerate set given once, and a negative one is imaginary. Stability away from Γ wasn't calculated.", "The remaining notes are on the crystal's structure and ground state.", "In our tests on oxides of divalent Mn or Ni, the gap in r²SCAN with a U was mostly too narrow, by up to 1.8 eV.", "r²SCAN+U can choose the wrong magnetic order, or give one to a crystal that really has none."], "caution": "The crystal's structure or ground state is in some doubt; see the notes after the results.", "structure": {"cell": {"a": 9.995}, "sites": [["Cs", "4a", 0, 0, 0], ["Ni", "4c", 0.25, 0.25, 0.25], ["H", "48h", 0.1917, 0.1917, 0.5103], ["P", "4b", 0.5, 0.5, 0.5], ["O", "16e", 0.5893, 0.5893, 0.5893], ["O", "24g", 0.0446, 0.25, 0.25]], "relaxed_in": "r²SCAN+U (U = 2.4 eV on Ni)", "starting_structure": "a calculated one from the Materials Cloud three-dimensional crystals database, as copied in the data set Massive Atomic Diversity"}, "values": {"static_permittivity": null, "electronic_permittivity": 2.27, "ionic_permittivity": null, "refractive_index": 1.51, "principal_refractive_indices": [1.508, 1.508, 1.508], "birefringence": 0.0, "reflectance_below_the_gap": 0.041, "electronic_polarisability_Å3_per_formula_unit": 17.8, "static_permittivity_tensor": null, "electronic_permittivity_tensor": [[2.27, 0, 0], [0, 2.27, 0], [0, 0, 2.27]], "born_charges_e": [{"site": "Cs", "mean": 1.29}, {"site": "Ni", "mean": 1.87}, {"site": "H", "mean": 0.7, "tensor": [[0.84, 0.49, -0.4], [0.49, 0.84, -0.4], [-0.34, -0.34, 0.4]]}, {"site": "P", "mean": 3.16}, {"site": "O1", "mean": -1.78, "tensor": [[-1.78, -0.3, -0.3], [-0.3, -1.78, -0.3], [-0.3, -0.3, -1.78]]}, {"site": "O2", "mean": -1.26, "tensor": [[-1.13, 0, 0], [0, -1.33, 0.42], [0, 0.42, -1.33]]}], "infrared_active_frequencies_cm-1": [23, 101, 182, 320, 399, 559, 781, 961, 992, 1642, 3140, 3240], "permittivity_that_each_adds": null, "other_optical_frequencies_cm-1": [-87, 109, 285, 302, 425, 468, 668, 784, 838, 903, 925, 932, 1619, 1717, 3125, 3129, 3321], "highest_polar_longitudinal_frequency_cm-1": 3318}, "ground_state": {"method": "r²SCAN+U", "program": "dft", "energy_above_hull_meV_per_atom": 0, "magnetic_order": "ferromagnetic", "kind_of_order_is_decided_in_this_method": false}, "notes_on_the_results": {"notes": ["The static permittivity is too unsure to count as a result. A vibration at Γ is imaginary, at 87i cm⁻¹, so in r²SCAN+U the crystal would distort, unless zero-point motion or heat holds it. The ions' response holds only at a minimum. Moving the atoms along the vibration at 87i cm⁻¹ would lower the space group to I-4, R3 or Cm, or further, depending on how its components are combined. As calculated, the static permittivity would be 16.2.", "The lowest optical vibration's kinetic energy is 99% O, and the highest one's 96% H.", "By site, the lowest vibration's kinetic energy is 99% O2.", "For comparison, the crystal was relaxed again and calculated wholly in PBEsol, with a U of 6.2 eV on Ni. Its volume there is 0.8% smaller. Its gap on the k-mesh is then 4.86 eV. That gives a mean electronic permittivity of 2.45 and no firm static one, with the lowest vibration at 100i cm⁻¹. That relaxation, and any run in PBEsol with phonons or Berry phases, count in this record's times, but not in its values.", "The remaining notes are on the crystal's structure and ground state.", "The magnetic order is undecided, since the lowest states are too close to rank with confidence. The spins lie 7.1 Å or more apart and hardly couple, so they would be paramagnetic at all but the lowest temperatures.", "The gap depends on the order: in r²SCAN+U and on the same k-points, another state, with opposed spins and no net moment, has a gap that is 0.05 eV wider."]}, "run_times": {"this_property": ["r²SCAN+U finite-difference Γ-point phonons with their ground state (25 atoms, 4×4×4 k-mesh, spin-polarised): 1.8 min on 16 vCPUs (AMD EPYC).", "r²SCAN+U single point with Berry-phase polarisation, 6 runs (25 atoms, 4×4×4 k-mesh, spin-polarised): 14 to 25 s each on 4 vCPUs (AMD EPYC), summing to 2.1 min.", "r²SCAN+U single point with Berry-phase polarisation, 7 runs (25 atoms, 4×4×4 k-mesh, spin-polarised): 11 to 27 s each on 16 vCPUs, summing to 1.7 min.", "HSE06 single point (25 atoms, 2×2×2 k-mesh, spin-polarised): 12 s on 16 vCPUs (AMD EPYC).", "HSE06 DFPT permittivity and Born charges with their ground state (25 atoms, 2×2×2 k-mesh, further k-points of its own for the field's response, spin-polarised): 69 s on 16 vCPUs (AMD EPYC).", "PBEsol+U single point (25 atoms, 4×4×4 k-mesh, spin-polarised): 12 s on 4 vCPUs (AMD EPYC).", "PBEsol+U relaxation, 2 runs (25 atoms, spin-polarised): 11 s (4×4×4 k-mesh, 7 steps) and 11 s (6×6×6 k-mesh, 2 steps) on 16 vCPUs (AMD EPYC).", "PBEsol+U single point with band energies, 2 runs (25 atoms, 6×6×6 k-mesh, spin-polarised): 8 s (bands at 21 k-points) and 10 s (bands at 16 k-points) on 16 vCPUs (AMD EPYC).", "PBEsol+U DFPT Γ-point phonons, permittivity and Born charges with their ground state (25 atoms, 4×4×4 k-mesh, further k-points of its own for the field's response, spin-polarised): 60 s on 16 vCPUs (AMD EPYC).", "Together these used 1.9 vCPU-hours."]}}